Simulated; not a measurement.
{"formula": "ZrPt4", "space_group": "Imma", "property": "orbital make-up of the electronic states", "method": {"name": "r²SCAN, with Löwdin's projections of the states", "program": "our DFT code", "known_error": "In our tests on 61 crystals, our DFT code and VASP agreed within 0.05 eV on a centre and 1 point on a share nine times in ten, but another choice of orbitals often changes a share by 10 to 60% of itself, and typically moves a centre by 0.1 eV, or by 0.3 for an early metal's d and 0.7 for a metal's p."}, "notes": ["Our DFT code projects the states on free atoms' orbitals, made orthogonal by Löwdin's method, and our own script averages over energy, so counts and shares are approximate.", "A shell's centre is the mean energy of the middle 80% of its filled states, over all its element's atoms, and its marks are the means around their 10% and 90% points. Its count includes its share of the bonds, so a formally empty shell has one too.", "Energies are from the Fermi level, and states are counted down to −12 eV, or −17 for Zr 4d. A shell may have gaps between its marks, so its centre is a mean and needn't be a level. Weight in a distant band can pull a mark far out, and the centre too.", "Densities of states are of both spins, and are converged to about 5%, except beside narrow peaks and in dips. Those at the Fermi level are averaged over about 0.1 eV, so beside a steep edge they take in its tail.", "The rest of the states lies in shells that aren't named, such as most elements' outer s, or in no orbital, as between the atoms. Most metals' empty p shells aren't projected on, so their neighbours' counts and shares take in part of that weight.", "These states are calculated without spin–orbit coupling, which would split Pt 5d."], "values": {"filled_shells": {"Zr 4d": {"electrons_per_atom": 2.9, "centre_eV": -3.66, "lower_mark_eV": -6.3, "upper_mark_eV": -1.0}, "Pt 5d": {"electrons_per_atom": 8.9, "centre_eV": -3.6, "lower_mark_eV": -5.9, "upper_mark_eV": -1.3}}, "states_at_the_fermi_level_per_eV_per_atom": 0.57, "mean_states_per_eV_per_atom_in_ranges_from_the_fermi_level": {"−1.5 to 0 eV": 0.73, "−0.3 to 0 eV": 0.61, "0 to 0.3 eV": 0.57, "0 to 1.5 eV": 0.42}, "shares_at_the_fermi_level_percent": {"Pt 5d": 75, "Zr 4d": 11, "the rest": 14}, "states_at_the_fermi_level_per_eV_per_atom_of_its_element": {"Zr 4d": 0.3, "Pt 5d": 0.54}}, "structure": {"cell": {"a": 4.136, "b": 5.62, "c": 14.07}, "sites": [["Zr", "4e", 0, 0.25, 0.3909], ["Pt", "4a", 0, 0, 0], ["Pt", "4e", 0, 0.25, 0.5961], ["Pt", "8h", 0, 0.0086, 0.8084]], "relaxed_in": "r²SCAN", "starting_structure": "a calculated one from the Alexandria database"}, "ground_state": {"method": "r²SCAN", "program": "our DFT code", "energy_above_hull_meV_per_atom": 53, "magnetic_order": "none"}, "notes_on_the_results": {"notes": ["Within 1.5 eV of the Fermi level the density of states, per eV and atom and averaged over about 0.1 eV, is highest (1.13) at the lower end of that range. Within 1.5 eV of the Fermi level it is lowest (0.15) at +0.55 eV.", "The remaining notes are on the crystal's structure and ground state.", "Another structure of this formula, one built by analogy with a form of HfPt₄, in space group P4/mmm, lies 35 meV per atom below the crystal."]}, "run_times": {"this_property": ["Our DFT code, r²SCAN single point with density of states (10 atoms, 9×9×9 k-mesh, 17×17×17 k-mesh for the density of states): 2.0 min on 16 vCPUs (Intel Xeon)."]}}